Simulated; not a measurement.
{"formula": "LiMnHfS4", "space_group": "Imma", "property": "band gap", "method": {"name": "HSE06, without phonons or spin–orbit coupling, but for the values that name the coupling", "program": "dft", "known_error": "In our tests on 44 magnetic insulators of 3d metals, HSE06 missed the measured gap, mostly an edge of absorption, by 0.7 eV on average, and was usually too wide."}, "notes": ["HSE06 can hold up moments and open a false gap in a compound that is really a metal, as many with one d electron or a mixed valence are.", "That is with the moments along c, and is only an estimate, since a magnet's band edges may be other states in the two methods.", "Coordinates of k are in the reciprocal axes of the conventional cell.", "The remaining notes are on the crystal's structure and ground state.", "r²SCAN can choose the wrong magnetic order, or give one to a crystal that really has none."], "values": {"band_gap_eV": 1.09, "gap_type": "indirect", "least_direct_gap_eV": 1.24, "least_direct_gap_at": "zone-boundary point k = (0.5, 0, 0.5)", "band_gap_with_spin_orbit_eV": 1.09}, "structure": {"cell": {"a": 7.116, "b": 7.296, "c": 10.816}, "sites": [["Li", "4e", 0, 0.25, 0.6391], ["Mn", "4c", 0.25, 0.25, 0.25], ["Hf", "4a", 0, 0, 0], ["S", "8h", 0, 0.0307, 0.2394], ["S", "8i", 0.2435, 0.25, 0.0007]], "relaxed_in": "r²SCAN", "starting_structure": "a calculated one from the Alexandria database"}, "ground_state": {"method": "r²SCAN", "program": "dft", "energy_above_hull_meV_per_atom": 26, "band_gap_eV": 0.43, "band_gap_with_spin_orbit_eV": 0.43, "magnetic_order": "antiferromagnetic"}, "notes_on_the_results": {"notes": ["Spin–orbit coupling doesn't change the gap in r²SCAN on this structure, and so is taken not to change HSE06's."]}, "run_times": {"this_property": ["HSE06 single point with band energies (14 atoms, 3×3×3 k-mesh, bands at 6 k-points, spin-polarised): 39 s on 16 vCPUs (Intel Xeon)."]}}